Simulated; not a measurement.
{"fragment": "Sc(MeCp)3", "formula": "ScC18H21", "covered_by": "C2H5*, 7 in the cell, or 3.4 a nm²", "abbreviations": {"MeCp": "methylcyclopentadienyl, C6H7"}, "face": "Al₃Sc(111)", "about": "Part of a network of reactions for the thermal atomic layer deposition of Al3Sc on itself. The slab was cut from the crystal at rev-vdW-DF2's lattice (a = 4.094 Å), and is 7.3 Å thick, with its lowest 50% of atoms held and Al and Sc outermost. In rev-vdW-DF2 it had the lowest surface energy of 9 endings of 5 low-index faces that aren't polar, each in its smallest cell, at chemical potentials midway between those of the film's equilibria with its two neighbouring solids. In rev-vdW-DF2's tests of this slab with Cl, CO and an adatom, a finer k-mesh than the energies' moved an energy of adsorption by up to 0.03 eV (2.3%), a wider cell (where the site was the same) by 0.04 eV (2.8%), and more held layers by 0.11 eV (7.6%), where the percentages are of those energies' mean size.", "method": "Plane-wave PAW DFT in our DFT code. rev-vdW-DF2 made the structures and vibrations, from starts that learned potentials proposed, and r²SCAN+rVV10, optB88-vdW and RPBE are single points on those structures. optB88-vdW is close kin to rev-vdW-DF2, so their agreement shows little. RPBE has no dispersion, so it binds large fragments too weakly, to the slab and to each other. A star marks what is adsorbed. Energies are electronic, with no zero-point energy unless they say so. PET-MAD ran with D3 dispersion. The slab is Al84Sc28, with its lowest 56 atoms held, in a cell of 2.03 nm² by 30 Å, with a dipole correction. Its k-mesh is 2×2 shifted for structures and 2×2 shifted for energies, which are extrapolated from a Gaussian smearing of 0.2 eV. Each energy had a search for lower electronic states. rev-vdW-DF2's also tested for a magnet, and the other methods have spin only where it found one. In a bond or a structure the slab's atoms are marked (s) and the layer's (l), and z is from the slab's highest atom under the layer alone. Atoms count as bonded within 1.22 times the sum of their covalent radii plus 0.1 Å, and hollows of different stacking aren't told apart. Wavenumbers are with the slab held still, so by the reduced mass the stretch of a bond to one of its atoms is too low, by up to about half where that atom is much the lighter. The layer is held still too, so the stretch of a heavy atom's bond to one of its light atoms can be several times too low. The layer's copies are spectators, and whatever the equation names is added to them. Every structure has that same count, which stay whole on the slab but are arranged anew, and its energy is taken against the layer alone, as its own search arranged it, which needn't be the lowest way. What is added can squeeze the spectators into the rest of a small cell, which can cost more than on a wide face at this coverage. Only a metal atom that is added, bare or in a complex, may bond to spectators, and not if one of its ligands is their like. Any other bond to one counts as another species, and so as another step. Whether such a layer would form, or last at a process's temperature, isn't tested here.", "the_layer_alone_in_rev-vdW-DF2": {"copies_by_their_bonds": {"C to 1 Al and 1 Sc; H to 1 Sc": 4, "C to 1 Al and 1 Sc; C to 1 Sc": 3}}, "known_errors": ["Against 9 binding energies of H, O and small molecules on Ru, Rh and Ir, derived from measurements, the mean absolute error was 0.33 eV (29% of the mean size) in rev-vdW-DF2, 0.49 (43%) in r²SCAN+rVV10, 0.33 (29%) in optB88-vdW and 0.29 (25%) in RPBE. In rev-vdW-DF2, all of them were too strong. RPBE's error is mostly that of NH₃ and two alkanes, which it binds too weakly or not at all. In rev-vdW-DF2, 7 differences between them of over 0.2 eV (0.61 on average) were 25% off, and 100% had the right sign. So rev-vdW-DF2 missed our pass mark (0.2 eV and 25%, with differences under 50% off and 85% right in sign). Trends between faces are barely tested. No measured case had a halogen, a precursor or a large ligand, or was on Mo or a compound.", "In all 26 whole reactions that were checked against tabulated enthalpies (of metal halides, carbonyls and RuO₄), all four methods put the way from the gaseous precursor to the film too far uphill, by a mean 1.6 to 1.9 eV a molecule (47% to 57% of the mean size). Their spread doesn't show this error, and how it's shared among the steps is unknown.", "That check is of clean faces. Among spectators only two values were checked, water's binding among O on Ru and CO's barrier to burning among O on Rh (with 0.44 of a layer, against the measured 0.5), and the mean absolute error was 0.18 eV (20% of the mean size) in rev-vdW-DF2, 0.33 (37%) in r²SCAN+rVV10, 0.18 (21%) in optB88-vdW and 0.27 (30%) in RPBE. These are too few for a pass.", "A lower arrangement may exist. A fragment that is no step's reactant has seldom had such a start.", "Of 161 random states and tops on covered faces, a search twice as long from another seed found one lower by over 0.1 eV for 29 (18%), by 1.12 eV at most, and only a higher one for 25. It found one for 1 of the 2 that had none.", "In 14 random cases with no spin in the narrower cells, VASP's r²SCAN+rVV10 gave the saddles' heights over their two ends within 0.008 eV of this program's on average (1.0% of their mean size), and 0.04 eV at worst."], "search": "The learned potential PET-MAD relaxed 56 starts, and then 32 changes to the lowest. The starts brought the free molecule down onto the layer or into a hole in it, or took its poses from the clean face, so a lower form may lie behind a barrier. Another learned potential relaxed the lowest again. DFT relaxed 5 of the proposed structures.", "reaction": "Sc(MeCp)3(g) → Sc(MeCp)3*", "its_energy_eV": {"covered": {"rev-vdW-DF2": -0.76, "r²SCAN+rVV10": -0.67, "optB88-vdW": -1.06, "RPBE": 1.49, "range": "2.55 eV, 256% of their mean size (0.39 eV without RPBE)", "signs": "differ, but only by RPBE's"}, "clean": {"rev-vdW-DF2": -1.63, "r²SCAN+rVV10": -1.64, "optB88-vdW": -1.71, "RPBE": -0.14}}, "rise_from_the_clean_face_eV": {"rev-vdW-DF2": 0.88, "r²SCAN+rVV10": 0.97, "optB88-vdW": 0.64, "RPBE": 1.62, "range": "0.98 eV, 95% of their mean size (0.33 eV without RPBE)", "signs": "agree"}, "in_rev-vdW-DF2": {"bonded": "C to 1 Sc (×5)", "bonded_on_the_clean_face": "C to 1 Sc (×5)", "bonds_to_the_slab_Å": {"C19–Sc(s)": [2.62], "C20–Sc(s)": [2.56], "C22–Sc(s)": [2.52], "C24–Sc(s)": [2.53], "C26–Sc(s)": [2.57]}, "own_bonds_Å": {"Sc1–C6": 2.49, "C2–C6": 1.5, "Sc1–C7": 2.46, "C6–C7": 1.42, "Sc1–C9": 2.45, "C7–C9": 1.42, "Sc1–C11": 2.46, "C9–C11": 1.42, "Sc1–C13": 2.47, "C6–C13": 1.42, "C11–C13": 1.42, "C15–C19": 1.5, "C19–C20": 1.42, "C20–C22": 1.42, "Sc1–C24": 2.49, "C22–C24": 1.43, "Sc1–C26": 2.55, "C19–C26": 1.43, "C24–C26": 1.45, "Sc1–C32": 2.48, "C28–C32": 1.5, "Sc1–C33": 2.44, "C32–C33": 1.42, "Sc1–C35": 2.45, "C33–C35": 1.42, "Sc1–C37": 2.46, "C35–C37": 1.42, "Sc1–C39": 2.48, "C32–C39": 1.42, "C37–C39": 1.42}, "bader_charge_e": -0.29, "bader_charges_e": {"Sc1": 1.66, "C2": 0.01, "C6": -0.13, "C7": -0.16, "C9": -0.15, "C11": -0.17, "C13": -0.16, "C15": 0.03, "C19": -0.1, "C20": -0.15, "C22": -0.15, "C24": -0.32, "C26": -0.3, "C28": 0.03, "C32": -0.12, "C33": -0.17, "C35": -0.14, "C37": -0.17, "C39": -0.14}, "work_function_eV": {"the_layer_alone": 3.45, "with_it": 3.04}, "wavenumbers_cm-1": "11 36 38 49 57 64 67 82 84 102 111 118 127 145 146 159 166 171 240 251 268 298 317 322 326 328 336 354 361 412 567 594 598 605 610 615 620 623 625 674 679 748 761 764 777 786 820 825 829 838 840 844 864 877 920 922 925 955 961 962 992 1006 1009 1020 1021 1024 1027 1038 1041 1053 1055 1060 1196 1216 1221 1224 1227 1232 1321 1339 1343 1346 1356 1360 1367 1373 1381 1384 1392 1396 1416 1417 1429 1432 1446 1449 1460 1477 1480 2893 2906 2923 2941 2973 2973 2983 3007 3018 3052 3060 3104 3107 3109 3118 3121 3125 3142 3148 3150 3151", "to_the_nearest_spectators_Å": ["H23–H(l) 1.96", "H27–H(l) 1.99", "H17–H(l) 2.08"], "structure_Å": "Sc1 0.00 0.00 4.89; C2 -1.23 -3.05 3.57; H3 -2.09 -3.06 4.26; H4 -1.00 -4.10 3.31; H5 -1.54 -2.55 2.63; C6 -0.03 -2.39 4.18; C7 0.31 -2.35 5.56; H8 -0.29 -2.77 6.37; C9 1.56 -1.70 5.71; H10 2.10 -1.53 6.64; C11 2.01 -1.33 4.41; H12 2.94 -0.81 4.17; C13 1.03 -1.74 3.48; H14 1.08 -1.61 2.39; C15 1.46 3.73 3.20; H16 1.45 3.92 4.29; H17 1.32 4.69 2.68; H18 2.46 3.35 2.93; C19 0.38 2.75 2.84; C20 -1.00 3.03 2.68; H21 -1.45 4.03 2.72; C22 -1.71 1.81 2.58; H23 -2.79 1.70 2.53; C24 -0.77 0.74 2.64; H25 -0.98 -0.30 2.38; C26 0.54 1.33 2.79; H27 1.50 0.82 2.70; C28 -3.34 0.90 5.49; H29 -3.58 1.76 4.85; H30 -4.08 0.87 6.31; H31 -3.48 -0.02 4.89; C32 -1.95 1.01 6.05; C33 -1.33 0.08 6.94; H34 -1.78 -0.83 7.32; C35 -0.04 0.57 7.27; H36 0.68 0.10 7.94; C37 0.16 1.79 6.57; H38 1.05 2.42 6.60; C39 -1.02 2.06 5.83; H40 -1.19 2.91 5.18; Sc(s) -0.35 1.95 0.46; H(l) -4.12 3.09 2.18; H(l) 3.42 0.82 2.20; H(l) 1.14 6.70 2.18"}, "doubts": ["Some of these results are doubtful; see the notes after them."], "notes_on_the_results": {"doubts": ["Sc(MeCp)3*, with the layer, moves an atom of the slab by about 0.77 Å, so it doesn't simply lie on the face as that was cut."]}, "run_times": ["a search for a fragment's layers with the learned potential PET-MAD (287 atoms): 15,660 s on 16 vCPUs (Intel Xeon).", "anneals by molecular dynamics, and relaxations with a learned potential, and not DFT (161 atoms): 42 s on one shared H100.", "relaxations with a learned potential, and not DFT, 2 runs (161 to 201 atoms): 2 to 4 s each on one shared H100.", "rev-vdW-DF2 relaxation of a slab in our DFT code, 10 runs (161 to 201 atoms): 114 to 1,731 s each on 16 vCPUs (AMD EPYC, Intel Xeon).", "rev-vdW-DF2 single point on a slab in our DFT code, with a search for lower electronic states, 4 runs (161 to 201 atoms): 54 to 582 s each on 16 vCPUs (AMD EPYC, Intel Xeon).", "a search for a fragment's poses with the learned potential PET-MAD (152 atoms): 3,182 s on 16 vCPUs (AMD EPYC).", "a search for a fragment's poses among spectators with the learned potential PET-MAD (201 atoms): 1,431 s on 16 vCPUs (AMD EPYC).", "r²SCAN+rVV10 single point on a slab in our DFT code, with a search for lower electronic states, 2 runs (161 to 201 atoms): 143 to 161 s each on 16 vCPUs (AMD EPYC).", "optB88-vdW single point on a slab in our DFT code, with a search for lower electronic states, 2 runs (161 to 201 atoms): 73 to 164 s each on 16 vCPUs (AMD EPYC, Intel Xeon).", "RPBE single point on a slab in our DFT code, with a search for lower electronic states, 2 runs (161 to 201 atoms): 43 to 46 s each on 16 vCPUs (AMD EPYC).", "rev-vdW-DF2 force constants of an adsorbate by finite differences in our DFT code, 7 runs (201 atoms): 901 to 4,294 s each on 16 vCPUs (AMD EPYC, Intel Xeon)."]}